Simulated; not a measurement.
{"film": "amorphous InGaZnO₄ (cooled at 270 K/ps)", "defect": "an oxygen vacancy", "method": "Plane-wave PAW DFT in VASP 6.6.1, with the potentials In_d, Ga_d_GW, Zn, O and H, at 450 eV, in a periodic amorphous cell of about 72 metal atoms, made self-consistent at the one k-point (¼, ¼, ¼). Each run begins with a rough one in PBEsol, which in a charged cell gives a BRMIX warning, as it starts from neutral atoms. Every run is a single point at a structure that r²SCAN relaxed in our DFT code, in a cell that a learned potential had quenched. A defect's structure is a minimum from a search about one site. It needn't be the lowest there, nor its charge the stable one. The cell has one defect for about 100 O, and a uniform background cancels any charge. Its O are matched to the perfect film's by the least movement, which also names any vacant site, and a distance from the defect is from the nearest of that site and its H. r²SCAN and LAK are meta-GGAs, and HSE06 is a screened hybrid. A quadrupole coupling, as NMR sees it, is C_Q = eQV_zz/h, where V_zz is the largest principal value in size of the electric field gradient at the nucleus, with the atoms at rest and no spin. η is that tensor's asymmetry, from 0 to 1, and near 1 the sign of C_Q means little. Q is 2.85783 for ²H, −25.58 for ¹⁷O, 772 for ¹¹⁵In, 107 for ⁷¹Ga and 122 for ⁶⁷Zn, in mb (Pyykkö, Mol. Phys. 116, 1328, 2018), the last good to 8%. The cores are frozen, so their polarisation is left out. The atoms described are any H, any hydroxyl's O, the nearest metal to any H on metal and, where electrons are trapped, the nearby metal or pair of metals whose spheres gain most s electrons in r²SCAN. Beside an H, those must also match the metals that hold the electrons in our DFT code. If that leaves no O or no metal, the most changed one is added, which is that within 4 Å whose 1s level the defect moves most, up or down. In, Ga and Zn count as bonded to O within 2.65, 2.35 and 2.5 Å, and to H within 2.45, 2.2 and 2.25, and H to O within 1.3.", "film's_making": "The film is modelled by 8 cubic, periodic and stoichiometric cells of 168 atoms, with no surface and no hydrogen of their own. A learned potential cooled each from a melt, at 270 K/ps from 1,900 to 700 K, at no pressure. r²SCAN relaxed the cells to zero pressure, though a cube keeps a shear stress of about 1 GPa, and aged them: it put a vacancy (neutral, and +2) or a proton at each O, or a hydride beside each metal atom, relaxed, undid that and relaxed again, and kept any form that was over 0.04 eV lower with no O–O or metal–metal bond. A wider search can still find lower ones. A sputtered or ALD film isn't made so, and its structure may differ.", "known_errors": "Against PySCF's r²SCAN with all electrons in 11 small molecules, the gradients at In, Ga and Zn were on average 10 to 12% too small with the usual potentials, and 2 to 4% with semicore ones, which free the next s and p shells. With either they were about 4% too small at O, and 3% too large at H. In four cells of amorphous InGaZnO₄, semicore potentials raised In's by 10%, Ga's by 9% and Zn's by 4%. No value here is corrected for that. In five defects' cells with the usual potentials, a cutoff of 600 eV or four k-points moved an element's in r²SCAN by under 1% on average. No larger cell was tried, and no second code has repeated a film.", "lab_check": "Against seven measured couplings of Zn, Ga and O in crystalline oxides and hydroxides, r²SCAN's median miss was 20%, which misses our bar of 15%, LAK's 20% and HSE06's 18%. r²SCAN's were 20 to 26% too small at three Ga, 43% at the one Zn, and up to 17% too large at three O. With semicore potentials, which we tried afterwards, its median miss was 18%. We found none at In or H, or in a film.", "series": "Quadrupole couplings: oxygen vacancies in amorphous InGaZnO₄ (cooled at 270 K/ps)", "cell": {"name": "cell 7, site 154", "atoms_with_no_defect": "In24 Ga24 Zn24 O96", "side_Å": 12.9, "film's_density_g/cm³": 5.75}, "charge": "+2", "metals_about_the_vacant_site_in_the_perfect_film": "InGaZn", "atoms_within_4_Å_of_the_defect_or_described_below,_by_their_numbers_in_this_cell,_xyz_in_Å": "the vacant site: 0.00 0.00 0.00; O 162: 1.59 0.77 1.63; In 14: 1.83 -0.39 -1.83; Zn 50: -2.65 -0.06 -0.48; Zn 57: 2.23 -1.08 1.34; O 92: -2.24 -1.53 0.97; Ga 27: 0.17 1.56 2.42; O 115: 0.28 -2.07 -2.09; O 119: 0.83 1.31 -2.63; O 158: -0.43 2.79 1.18; O 93: 2.47 -1.82 -0.41; O 104: -1.18 0.41 2.86; In 8: -0.75 -1.62 2.58; O 140: -2.34 1.86 -1.23; Zn 49: -0.78 2.20 -2.30; O 159: 3.07 1.10 -1.02; O 78: -2.53 -0.95 -2.11; Zn 59: 1.21 -3.24 -0.88; Ga 35: -1.49 -2.42 -2.17; O 121: 1.25 -2.30 2.48; In 20: -2.44 2.61 0.92; O 85: -3.57 0.86 0.96; In 1: 3.26 1.89 0.92", "about_this_form": ["The film doesn't go back once this defect is undone, so its changes include a lasting rearrangement."], "nuclei": [{"nucleus": "¹⁷O of atom 140", "is": "the most changed O within 4 Å", "neighbours_(and_how_many_O_each_metal_has)": "Zn at 1.92 Å (4 O), Zn at 2.08 Å (4 O), In at 2.16 Å (5 O), In at 2.28 Å (5 O)", "from_the_defect_Å": 3.24, "in_the_perfect_film": "Zn at 1.91 Å (4 O), In at 2.10 Å (5 O), Zn at 2.14 Å (5 O), In at 2.31 Å (5 O)", "moved_from_there_Å": 0.07, "in_the_perfect_film_in_r²SCAN": {"C_Q_MHz": -3.33, "η": 0.47}, "C_Q_MHz": {"r²SCAN": 2.31, "LAK": 2.18, "HSE06": 2.45}, "η": {"r²SCAN": 0.89, "LAK": 0.89, "HSE06": 0.94}}, {"nucleus": "⁶⁷Zn of atom 50", "is": "the most changed metal within 4 Å", "neighbours": "O at 1.86, 1.94, 2.08 and 2.11 Å; nearest metal In at 3.02 Å", "from_the_defect_Å": 2.69, "in_the_perfect_film": "O at 1.95, 2.06, 2.09, 2.13 and 2.14 Å; nearest metal Ga at 3.02 Å", "moved_from_there_Å": 0.6, "in_the_perfect_film_in_r²SCAN": {"C_Q_MHz": -6.6, "η": 0.46}, "C_Q_MHz": {"r²SCAN": 44.3, "LAK": 45.1, "HSE06": 44.6}, "η": {"r²SCAN": 0.65, "LAK": 0.63, "HSE06": 0.69}}], "other_atoms_within_4_Å": {"columns": "the atom (and its neighbours), its distance from the defect in Å, C_Q in MHz in the perfect film in r²SCAN, the same here in r²SCAN, LAK and HSE06, and η here in r²SCAN", "rows": ["O 162 (InGaZn) 2.41 3.75 5.18 4.77 5.39 0.50", "In 14 (5 O, was 6 O) 2.62 -181 304 297 321 0.40", "Zn 57 (4 O) 2.82 -26.1 27.9 28.4 28.1 0.17", "O 92 (In3Zn) 2.88 1.20 1.98 1.99 1.95 0.25", "Ga 27 (4 O) 2.89 -16.9 17.7 17.8 18.3 0.56", "O 115 (InGa2Zn) 2.96 2.28 -2.59 -2.38 -2.76 0.61", "O 119 (InZn2, was InGaZn2) 3.06 2.13 4.23 4.00 4.36 0.72", "O 158 (In2Ga, was In2GaZn) 3.06 1.98 4.83 4.47 5.03 0.12", "O 93 (InZn3) 3.10 -2.11 -2.46 -2.35 -2.56 0.87", "O 104 (InGaZn) 3.12 5.73 5.04 4.67 5.25 0.14", "In 8 (5 O) 3.14 219 205 202 216 0.73", "Zn 49 (4 O) 3.28 -28.0 33.0 33.6 33.7 0.61", "O 159 (In2Ga) 3.42 5.27 5.19 4.73 5.45 0.45", "O 78 (InGaZn) 3.43 4.94 4.95 4.54 5.19 0.20", "Zn 59 (4 O) 3.56 17.5 -19.7 -20.0 -20.5 0.72", "Ga 35 (4 O) 3.58 22.2 21.2 21.1 21.8 0.15", "O 121 (In2Zn2) 3.61 2.59 2.74 2.61 2.86 0.62", "In 20 (5 O) 3.69 -211 263 261 278 0.30", "O 85 (In2Zn2) 3.80 3.22 2.69 2.45 2.84 0.80", "In 1 (6 O) 3.88 364 245 242 259 0.39"]}, "run_times": ["r²SCAN ground state, with core levels and field gradients, in VASP, 2 runs (167 to 168 atoms): 449 to 680 s each on 16 vCPUs (AMD EPYC).", "LAK ground state, with core levels and field gradients, in VASP (167 atoms): 770 s on 16 vCPUs (AMD EPYC).", "HSE06 ground state, with core levels and field gradients, in VASP (167 atoms): 2,782 s on 16 vCPUs (Intel Xeon)."]}